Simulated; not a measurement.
{"formula": "MgZnTe2", "space_group": "Pmn2_1", "property": "electronic permittivity and Born charges", "method": {"name": "HSE06 perturbation theory, with the ions held, on the structure from r²SCAN+rVV10", "program": "dft", "known_error": "In our tests of HSE06 on 19 crystals without moments, the electronic permittivity was typically 2% from the measured one, and at worst 35% too low."}, "notes": ["The indices and the reflectance, at normal incidence, hold well below the gap and above the vibrations, and the polarisability is by Clausius and Mossotti's relation. A single permittivity is a mean over directions, and the single index and the reflectance follow from the mean electronic permittivity. The principal indices are listed lowest first, and the birefringence is their spread.", "Tensors have x along a and y in the plane of a and b, and a Born tensor is that of the atom at its site's listed position, with a row for each direction of the field. An element's sites are numbered in the structure's order.", "The structure's stability wasn't tested in HSE06.", "The values leave out spin–orbit coupling.", "The remaining notes are on the crystal's structure and ground state.", "The gap in r²SCAN+rVV10 is typically 20 to 30% too narrow, by our tests.", "With spin–orbit coupling a gap in r²SCAN+rVV10 is usually too narrow, so it needn't be nearer the real one than the gap without."], "caution": "Some of these results are doubtful; see the notes after them.", "values": {"electronic_permittivity": 6.04, "refractive_index": 2.46, "principal_refractive_indices": [2.439, 2.458, 2.477], "birefringence": 0.039, "reflectance_below_the_gap": 0.178, "electronic_polarisability_Å3_per_formula_unit": 18.4, "electronic_permittivity_tensor": [[6.04, 0, 0], [0, 5.95, 0], [0, 0, 6.14]], "born_charges_e": [{"site": "Mg", "mean": 1.92, "tensor": [[1.79, 0, 0], [0, 2.01, -0.16], [0, 0.04, 1.96]]}, {"site": "Zn", "mean": 2.04, "tensor": [[2.07, 0, 0], [0, 1.91, -0.13], [0, 0.07, 2.13]]}, {"site": "Te1", "mean": -1.97, "tensor": [[-1.77, 0, 0], [0, -2.15, 0.08], [0, 0.03, -1.98]]}, {"site": "Te2", "mean": -1.99, "tensor": [[-2.09, 0, 0], [0, -1.76, 0.08], [0, 0, -2.1]]}]}, "structure": {"cell": {"a": 4.396, "b": 7.728, "c": 7.226}, "sites": [["Mg", "2a", 0, 0.086, 0], ["Zn", "2a", 0, 0.4233, 0.4981], ["Te", "2a", 0, 0.0997, 0.617], ["Te", "2a", 0, 0.4262, 0.1305]], "relaxed_in": "r²SCAN+rVV10", "starting_structure": "a calculated one from the Alexandria database"}, "ground_state": {"method": "r²SCAN+rVV10", "program": "dft", "energy_above_hull_meV_per_atom": 21, "magnetic_order": "none"}, "notes_on_the_results": {"notes": ["Those differ slightly, which adds to the error of any difference between the runs, and can by itself fail a check.", "The field's first k-mesh was too coarse, so HSE06's response is from a finer one.", "The remaining notes are on the crystal's structure and ground state.", "Another structure of this formula, one from Alexandria in space group I-42d, lies 5 meV per atom below the crystal."]}, "run_times": {"this_property": ["HSE06 single point (8 atoms, 24 k-points): 17 s on 16 vCPUs (AMD EPYC).", "HSE06 DFPT permittivity and Born charges with their ground state (8 atoms, 24 k-points): 11 min on 16 vCPUs (AMD EPYC).", "r²SCAN DFPT permittivity and Born charges with their ground state (8 atoms, 24 k-points): 1.8 min on 4 vCPUs (AMD EPYC).", "r²SCAN DFPT permittivity and Born charges with their ground state (8 atoms, 60 k-points, 200-point k-mesh for the density and further k-points of its own for the field's response): 43 s on 16 vCPUs (AMD EPYC).", "HSE06 DFPT permittivity and Born charges with their ground state (8 atoms, 72 k-points, further k-points of its own for the field's response): 88 s on 32 vCPUs (AMD EPYC).", "Together these used 4.1 vCPU-hours."]}}